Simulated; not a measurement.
{"formula": "Li2CaGeCl6", "space_group": "C2/c", "property": "band gap", "method": {"name": "HSE06, without phonons or spin–orbit coupling, but for the values that name the coupling", "program": "dft"}, "notes": ["HSE06's band edges were sought on its k-mesh, at points where the ground state's bands lie at or near their edges, and where its own levels pointed to a narrower gap. So a place that symmetry doesn't fix is usually taken from those bands, and is only rough.", "Coordinates of k are in the reciprocal axes of the conventional cell."], "structure": {"cell": {"a": 12.099, "b": 11.809, "c": 6.889, "beta": 99.57}, "sites": [["Li", "8f", 0.1756, 0.087, 0.3203], ["Ca", "4e", 0, 0.4055, 0.25], ["Ge", "4e", 0, 0.7793, 0.25], ["Cl", "8f", 0.1208, 0.24, 0.1132], ["Cl", "8f", 0.1256, 0.4246, 0.6142], ["Cl", "8f", 0.1236, 0.0813, 0.6395]], "relaxed_in": "r²SCAN+rVV10", "starting_structure": "a calculated one from the Alexandria database"}, "values": {"band_gap_eV": 5.18, "gap_type": "direct", "valence_top_at": "near k = (0.8, 0.03, −0.19)", "conduction_bottom_at": "near k = (0.8, 0.03, −0.19)", "least_direct_gap_eV": 5.18, "band_gap_with_spin_orbit_eV": 5.14}, "ground_state": {"method": "r²SCAN+rVV10", "program": "dft", "energy_above_hull_meV_per_atom": 43, "band_gap_eV": 4.53, "magnetic_order": "none"}, "notes_on_the_results": {"notes": ["The conduction bands are as low at a point near k = (0.71, 0, −0.32), to within 0.01 eV.", "The gap with spin–orbit coupling is HSE06's, less the 0.04 eV that the coupling takes from the gap in r²SCAN on this structure."], "on_the_method": {"known_error": "In our tests on ten ionic halides to which it gave 4 to 6 eV, HSE06 was 1.1 to 2.6 eV narrower than the measured band gap."}}, "run_times": {"this_property": ["HSE06 single point with band energies (20 atoms, 12 k-points, bands at 7 k-points): 34 s on 16 vCPUs (Intel Xeon).", "r²SCAN single point (20 atoms, 24 k-points): 11 s on 4 vCPUs (Intel Xeon).", "r²SCAN single point (20 atoms, 90 k-points): 7 s on 16 vCPUs (Intel Xeon).", "r²SCAN single point with band energies, 4 runs (20 atoms, 24 k-points): from 7 s (bands at 15 k-points) to 15 s (bands at 69 k-points) on 16 vCPUs (Intel Xeon), summing to 44 s.", "r²SCAN+SOC single point with band energies (20 atoms, 24 k-points, with a search for the band edges over many further k-points): 35 s on 16 vCPUs (Intel Xeon).", "Together these used 33 vCPU-minutes.", "Of these, the runs added for a study of the band edges with spin–orbit coupling (methods run: r²SCAN, r²SCAN+SOC) used 24 vCPU-minutes.", "A calculation may also rest on runs that weren't added for it."]}}